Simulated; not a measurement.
{"formula": "NbSe2Br2", "space_group": "P-1", "property": "Seebeck coefficient against doping and temperature", "of": {"carriers": "holes"}, "method": {"name": "Boltzmann equation at a constant relaxation time, on r²SCAN's bands with spin–orbit coupling and without rVV10", "program": "The DFT code and BoltzTraP2 26.3.1", "known_error": "In our only tests with gaps over 1 eV in r²SCAN, on three oxides and TiCoSb, whose gaps reach 2.2 eV, it fell short of all 14 measured coefficients, typically by a third."}, "notes": ["Each mass is that of one parabolic band with as many holes and the same conductivity or Seebeck coefficient. Those are of the holes alone, and count the undoped crystal's own among them.", "The values without an axis are for grains of all orientations side by side. In so low a symmetry the axes are the conductivity's principal ones, which are found anew at each doping and temperature.", "While one sign of carrier conducts, the coefficient depends on how the relaxation time changes with energy, and not on its length. The second set of values has scattering in proportion to the density of states, which in doped crystals missed measurements by more, nearly always falling short, and sometimes had the wrong sign.", "The highest power factor is sought among the dopings of 10¹⁷ to 10²¹ per cm³ that give the coefficient the carriers' own sign, and leave the Fermi level within 0.5 eV of the gap.", "Doping only moves the Fermi level in the static crystal's bands, which is crude at 10²¹ per cm³. Phonon drag and polarons are left out, and whether the crystal can be so doped or so heated isn't calculated.", "The remaining notes are on the crystal's structure and ground state.", "The gap in r²SCAN+rVV10 is typically 20 to 30% too narrow, by our tests."], "caution": "Some of these results are doubtful; see the notes after them.", "structure": {"cell": {"a": 6.684, "b": 6.734, "c": 7.418, "alpha": 67.68, "beta": 67.97, "gamma": 60.3}, "sites": [["Nb", "2i", 0.1241, 0.2495, 0.0005], ["Se", "2i", 0.079, 0.5919, 0.6727], ["Se", "2i", 0.2573, 0.4612, 0.1351], ["Br", "2i", 0.1708, 0.9787, 0.7713], ["Br", "2i", 0.4175, 0.8503, 0.2292]], "relaxed_in": "r²SCAN+rVV10", "starting_structure": "a measured one from the Crystallography Open Database"}, "values": {"net_doping_per_cm3": [1e+18, 1e+19, 1e+20, 1e+21], "seebeck_coefficient_microvolt_per_K": {"300 K": [644, 446, 251, 81], "600 K": [713, 515, 317, 123], "900 K": [431, 537, 343, 141]}, "seebeck_coefficient_with_scattering_by_density_of_states_microvolt_per_K": {"300 K": [604, 406, 210, 45], "600 K": [674, 476, 278, 89], "900 K": [342, 506, 314, 118]}, "seebeck_coefficient_by_axis_microvolt_per_K": {"best conducting": {"300 K": [643, 445, 250, 80], "600 K": [711, 513, 315, 121], "900 K": [663, 538, 340, 138]}, "second": {"300 K": [658, 460, 266, 95], "600 K": [730, 532, 334, 138], "900 K": [57, 554, 358, 156]}, "third": {"300 K": [632, 434, 235, 52], "600 K": [689, 491, 293, 97], "900 K": [172, 483, 323, 123]}}, "conductivity_over_relaxation_time_1e18_per_ohm_m_s": {"300 K": [0.013, 0.13, 1.2, 10], "600 K": [0.01, 0.1, 0.98, 8.3], "900 K": [0.011, 0.078, 0.76, 6.5]}, "conductivity_over_relaxation_time_by_axis_1e18_per_ohm_m_s": {"best conducting": {"300 K": [0.026, 0.26, 2.6, 22], "600 K": [0.021, 0.21, 2.0, 17], "900 K": [0.019, 0.16, 1.6, 13]}, "second": {"300 K": [0.007, 0.07, 0.71, 7.1], "600 K": [0.0064, 0.064, 0.63, 5.9], "900 K": [0.0072, 0.053, 0.53, 4.8]}, "third": {"300 K": [0.0044, 0.043, 0.42, 2.6], "600 K": [0.0029, 0.029, 0.28, 2.0], "900 K": [0.0064, 0.021, 0.2, 1.5]}}, "undoped_seebeck_coefficient_microvolt_per_K": {"600 K": -303, "900 K": -247}, "undoped_seebeck_coefficient_with_scattering_by_density_of_states_microvolt_per_K": {"600 K": -444, "900 K": -329}, "undoped_seebeck_coefficient_by_axis_microvolt_per_K": {"best conducting": {"600 K": -938, "900 K": -699}, "second": {"600 K": 624, "900 K": 403}, "third": {"600 K": -14, "900 K": 50}}, "undoped_conductivity_over_relaxation_time_1e18_per_ohm_m_s": {"600 K": 0.00013, "900 K": 0.0087}, "undoped_conductivity_over_relaxation_time_by_axis_1e18_per_ohm_m_s": {"best conducting": {"600 K": 0.0002, "900 K": 0.014}, "second": {"600 K": 0.00012, "900 K": 0.008}, "third": {"600 K": 6e-05, "900 K": 0.004}}, "undoped_carriers_of_each_sign_per_cm3": {"600 K": 4600000000000000.0, "900 K": 3.9e+17}, "fermi_level_below_the_valence_band_top_eV": {"300 K": [-0.13, -0.07, -0.01, 0.09], "600 K": [-0.32, -0.2, -0.08, 0.07], "900 K": [-0.52, -0.35, -0.17, 0.03]}, "conductivity_mass_in_electron_masses": {"300 K": [2.2, 2.2, 2.3, 2.7], "600 K": [2.8, 2.8, 2.9, 3.4], "900 K": [3.6, 3.6, 3.7, 4.3]}, "seebeck_mass_in_electron_masses": {"300 K": [3.2, 3.2, 3.2, 2.8], "600 K": [2.7, 2.7, 2.7, 2.3], "900 K": [2.2, 2.2, 2.2, 1.9]}, "highest_power_factor_over_relaxation_time_1e10_W_per_m_K2_s": {"300 K": 9.6, "600 K": 15, "900 K": 15}, "doping_at_that_power_factor_per_cm3": {"300 K": 3e+20, "600 K": 5e+20, "900 K": 5e+20}, "seebeck_coefficient_at_that_power_factor_microvolt_per_K": {"300 K": 157, "600 K": 184, "900 K": 196}, "gap_of_these_bands_eV": 1.18}, "ground_state": {"method": "r²SCAN+rVV10", "program": "dft", "energy_above_hull_meV_per_atom": 0, "magnetic_order": "none"}, "notes_on_the_results": {"notes": ["The undoped crystal's own electrons and holes change the coefficient by 10 μV/K or more up to 10¹⁸ per cm³ at 900 K, and the second set's often at heavier doping and lower temperature too. Those values hang on the gap, and on giving electrons and holes the same relaxation time. r²SCAN usually makes a gap too narrow. HSE06 gives these bands a gap of 1.84 eV.", "The bands have a gap of 1.18 eV, against a gap of 1.18 eV without spin–orbit coupling.", "Within 0.3 eV of their top, the valence bands have maxima at the zone-boundary point k = (0, 0.5, 0.5) (one valley). Here k is in the reciprocal axes of the conventional cell. Valleys with a barrier of under 15 meV between them count as one. Where two bands cross, the interpolation can make the crossing look like a valley.", "The sums count the calculated bands' states within 1.2 eV of the band edges, with BoltzTraP2's limit on the Fermi function's argument (fd._FD_XMAX) set to 60. For the second set, our script finds the mean squared velocity at each energy in bins of 0.005 meV, on up to eight randomly shifted k-meshes.", "BoltzTraP2 interpolated the bands from 421 k-points that symmetry leaves distinct, and misses further points near the edges by about 1 meV. As a check, the sums were repeated with those further points in the interpolation, with other random shifts. That changes the given tables of Seebeck coefficients and conductivities by 2% or less, with a coefficient's size taken as at least 86 μV/K and at most 500.", "The undoped values hang on the gap, and the coefficient above all on the assumption that electrons and holes have the same relaxation time. At 600 K they hold only for a perfect crystal, since a real one's defects can outnumber so few carriers. At 300 K so few carriers cross the gap that they aren't given."]}, "run_times": {"this_property": ["r²SCAN single point (10 atoms, 48 k-points): 10 s on 4 vCPUs (AMD EPYC).", "r²SCAN single point (10 atoms, 168 k-points): 14 s on 16 vCPUs (AMD EPYC).", "r²SCAN single point with band energies (10 atoms, 48 k-points, bands at 156 k-points): 11 s on 16 vCPUs (AMD EPYC).", "r²SCAN single point with band energies, 3 runs (10 atoms, 48 k-points): from 17 s (bands at 30 k-points) to 19 s (bands at 45 k-points) on 4 vCPUs (AMD EPYC), summing to 55 s.", "r²SCAN+SOC single point with band energies, 4 runs (10 atoms, 48 k-points): from 18 s (bands at 69 k-points) to 39 s (bands at 151 k-points) on 16 vCPUs (AMD EPYC), summing to 2.0 min.", "BoltzTraP2, band interpolation and Boltzmann transport, 2 runs (10 atoms, 8 bands): 20 s (457 irreducible k-points) and 27 s (421 irreducible k-points) on 4 vCPUs (AMD EPYC).", "BoltzTraP2, band interpolation and search for valleys (10 atoms, 8 bands, 421 irreducible k-points): 3 s on 4 vCPUs (Intel Xeon).", "Together these used 47 vCPU-minutes."]}}